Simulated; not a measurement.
{"formula": "PrCrTeO6", "space_group": "P-31c", "property": "phonon spectrum", "method": {"name": "harmonic phonons by finite displacements in r²SCAN+U", "program": "Our DFT code for the forces and phonopy 4.13 for the interpolation, with our own scripts for the force constants and sums", "known_error": "In our tests of r²SCAN on magnetic insulators, mostly with a U, the highest optical frequency at Γ, without any longitudinal shift, was typically 1% from the measured one and at worst 35% (17 crystals), and the entropy, which lacks the spins' part, up to 22% too low (4)."}, "notes": ["The force constants are from frozen waves at 6 distinct wavevectors, on a superlattice that is at least 10 Å across.", "Its magnetic state has less symmetry than its space group, as has any distortion that comes with it, which can split modes, and where it makes two kinds of one named point, the softer is listed.", "The LO–TO splitting is from Born charges and ε∞ found by perturbation theory in our DFT code with PBEsol+U, on the crystal as relaxed in PBEsol+U, with a U of 2.8 eV on Cr, so the longitudinal modes and the highest frequency are less sure than the rest.", "The sums over the modes are given whether or not the crystal survives to each temperature, and leave out anharmonicity, thermal expansion and the spins' part.", "The sums also lack the part of the 4f electrons that are held in the core.", "An instability between the calculated wavevectors could be missed, as could a weak one to a uniform strain.", "The Debye temperature is that of a Debye spectrum with the same mean frequency, and can lie far from the usual one, which rests on the sound waves.", "The dispersion's lines are in the reciprocal axes of the conventional cell, and run from Γ up to the wave that doubles the primitive cell. A point with * is interpolated, which is least sure for the lowest branches, and can make a real mode imaginary. At ζ = 0 the longitudinal modes have their shift for that direction. The moments make some equivalent directions unlike. Each line is only one of those, and its indices don't say which.", "Our tests of these vibrations against measurement had no crystal with a partly filled 4f shell in the core.", "The values leave out spin–orbit coupling.", "The remaining notes are on the crystal's structure and ground state.", "Pr is calculated as trivalent, with its 4f electrons held in the core, so their moment and levels are left out. Its PAW file is pslibrary's, regenerated with an added f projector that was set by agreement with VASP.", "Pr's filled 4f level can really lie above the anions' bands, and narrow the gap greatly.", "In our tests on oxides, the gap in r²SCAN with a U missed measured ones by 0.5 eV on average, and was about as often too wide as too narrow.", "The ground state's values with spin–orbit coupling are our DFT code's without it, plus the changes that VASP finds in r²SCAN+U, since our DFT code can't add it with our PAW files that hold 4f electrons in the core.", "r²SCAN+U can choose the wrong magnetic order, or give one to a crystal that really has none."], "structure": {"cell": {"a": 5.167, "c": 10.298}, "sites": [["Pr", "2b", 0, 0, 0], ["Cr", "2c", "1/3", "2/3", 0.25], ["Te", "2d", "2/3", "1/3", 0.25], ["O", "12i", 0.0089, 0.3747, 0.6452]], "relaxed_in": "r²SCAN+U (U = 1 eV on Cr)", "starting_structure": "a calculated one from the Materials Project"}, "values": {"has_imaginary_modes": false, "highest_frequency_cm-1": 736, "optical_frequencies_at_gamma_cm-1": [96, 96, 99, 99, 128, 128, 133, 135, 187, 209, 209, 220, 220, 240, 240, 281, 307, 322, 324, 324, 337, 338, 349, 372, 373, 378, 378, 464, 464, 477, 478, 497, 497, 504, 505, 531, 554, 571, 571, 591, 594, 600, 600, 609, 660, 660, 679, 679, 711, 713, 735], "frequencies_at_zone_boundary_cm-1": {"M": [35, 69, 80, 99, 104, 111, 124, 125, 140, 141, 164, 179, 197, 202, 242, 247, 249, 255, 288, 294, 295, 300, 302, 304, 319, 322, 376, 379, 383, 384, 484, 489, 491, 492, 496, 506, 514, 524, 530, 536, 586, 595, 612, 617, 621, 623, 634, 638, 662, 663, 701, 703, 711, 715], "A": [56, 56, 56, 56, 87, 87, 120, 120, 120, 120, 185, 185, 223, 223, 224, 224, 225, 225, 299, 299, 331, 331, 331, 331, 340, 340, 375, 375, 376, 376, 470, 470, 470, 470, 501, 501, 502, 502, 555, 555, 584, 584, 584, 584, 593, 593, 671, 671, 671, 671, 712, 712, 734, 734], "L": [73, 73, 89, 89, 96, 96, 122, 122, 141, 141, 172, 172, 200, 200, 242, 242, 256, 256, 289, 289, 299, 299, 302, 302, 321, 321, 380, 380, 382, 382, 487, 487, 491, 491, 501, 501, 520, 520, 533, 533, 595, 595, 612, 612, 622, 622, 626, 626, 671, 671, 702, 702, 712, 712]}, "dispersion_cm-1": {"(ζ, 0, 0)": {"ζ = 0": [0, 0, 0, 96, 96, 99, 100, 128, 133, 135, 156, 187, 209, 211, 220, 220, 240, 240, 281, 307, 322, 324, 337, 338, 338, 349, 373, 373, 378, 378, 464, 477, 478, 489, 497, 504, 505, 531, 552, 554, 571, 591, 594, 600, 600, 609, 617, 660, 679, 679, 709, 711, 713, 734], "ζ = 1/4*": [46, 67, 77, 98, 104, 110, 115, 125, 130, 137, 154, 178, 194, 202, 221, 233, 243, 245, 284, 301, 303, 320, 323, 332, 333, 343, 366, 376, 377, 381, 475, 483, 485, 492, 497, 501, 519, 524, 539, 543, 587, 590, 604, 607, 610, 612, 626, 647, 672, 674, 705, 707, 714, 720], "ζ = 1/2": [35, 69, 80, 99, 104, 111, 124, 125, 140, 141, 164, 179, 197, 202, 242, 247, 249, 255, 288, 294, 295, 300, 302, 304, 319, 322, 376, 379, 383, 384, 484, 489, 491, 492, 496, 506, 514, 524, 530, 536, 586, 595, 612, 617, 621, 623, 634, 638, 662, 663, 701, 703, 711, 715]}, "(ζ, ζ, 0)": {"ζ = 0": [0, 0, 0, 96, 96, 99, 100, 128, 133, 135, 156, 187, 209, 211, 220, 220, 240, 240, 281, 307, 322, 324, 337, 338, 338, 349, 373, 373, 378, 378, 464, 477, 478, 489, 497, 504, 505, 531, 552, 554, 571, 591, 594, 600, 600, 609, 617, 660, 679, 679, 709, 711, 713, 734], "ζ = 1/3*": [84, 84, 92, 92, 117, 123, 123, 131, 141, 141, 149, 157, 211, 217, 218, 218, 263, 263, 272, 272, 292, 292, 328, 334, 338, 338, 353, 353, 384, 391, 484, 484, 485, 490, 502, 512, 512, 514, 536, 536, 599, 608, 608, 613, 613, 620, 628, 628, 670, 670, 703, 703, 708, 711], "ζ = 1/2": [35, 69, 80, 99, 104, 111, 124, 125, 140, 141, 164, 179, 197, 202, 242, 247, 249, 255, 288, 294, 295, 300, 302, 304, 319, 322, 376, 379, 383, 384, 484, 489, 491, 492, 496, 506, 514, 524, 530, 536, 586, 595, 612, 617, 621, 623, 634, 638, 662, 663, 701, 703, 711, 715]}, "(0, 0, ζ)": {"ζ = 0": [0, 0, 0, 96, 96, 99, 99, 128, 128, 133, 173, 187, 209, 209, 220, 225, 240, 240, 304, 307, 322, 324, 324, 337, 338, 349, 372, 373, 378, 378, 464, 464, 477, 478, 497, 497, 504, 505, 554, 555, 571, 571, 591, 594, 600, 600, 660, 660, 679, 679, 711, 713, 724, 734], "ζ = 1/4*": [29, 29, 46, 79, 79, 111, 111, 119, 126, 126, 177, 188, 214, 214, 221, 225, 235, 235, 302, 302, 326, 326, 329, 335, 336, 347, 373, 374, 377, 377, 465, 466, 475, 475, 498, 499, 503, 504, 554, 555, 574, 574, 591, 594, 595, 595, 664, 664, 677, 677, 711, 713, 728, 735], "ζ = 1/2": [56, 56, 56, 56, 87, 87, 120, 120, 120, 120, 185, 185, 223, 223, 224, 224, 225, 225, 299, 299, 331, 331, 331, 331, 340, 340, 375, 375, 376, 376, 470, 470, 470, 470, 501, 501, 502, 502, 555, 555, 584, 584, 584, 584, 593, 593, 671, 671, 671, 671, 712, 712, 734, 734]}}, "density_of_states": {"bin_width_cm-1": 40, "percent_of_modes": [0, 4, 8, 7, 5, 5, 4, 9, 6, 7, 0, 1, 12, 5, 4, 9, 5, 6, 1]}, "mean_frequency_cm-1": 386, "mean_frequency_by_element_cm-1": {"Pr": 123, "Cr": 328, "Te": 260, "O": 461}, "debye_temperature_of_the_mean_frequency_K": 741, "widest_gap_cm-1": 69, "branch_groups": [{"branches": 30, "range_cm-1": [0, 395], "kinetic_energy_percent": {"O": 48, "Pr": 20, "Te": 17, "Cr": 15}}, {"branches": 10, "range_cm-1": [464, 555], "kinetic_energy_percent": {"O": 87, "Cr": 11}}, {"branches": 14, "range_cm-1": [571, 736], "kinetic_energy_percent": {"O": 93}}], "zero_point_energy_meV_per_atom": 71.9, "vibrational_free_energy_meV_per_atom": {"50 K": 72, "100 K": 70, "200 K": 62, "298 K": 47, "600 K": -35, "1000 K": -197}, "vibrational_entropy_J_per_K_mol_atoms": {"50 K": 1.3, "100 K": 4.5, "200 K": 11.6, "298 K": 18.1, "600 K": 32.7, "1000 K": 44.8}, "isochoric_heat_capacity_J_per_K_mol_atoms": {"50 K": 2.8, "100 K": 7.0, "200 K": 14.0, "298 K": 18.3, "600 K": 22.9, "1000 K": 24.1}, "isochoric_specific_heat_at_298_K_J_per_g_K": 0.395, "mean_on_site_force_constant_N_per_m": {"Pr": 161, "Cr": 393, "Te": 746, "O": 231}, "rms_displacement_along_one_axis_at_298_K_Å": {"Pr": 0.075, "Cr": 0.063, "Te": 0.058, "O": 0.083}, "rms_displacement_along_one_axis_at_0_K_Å": {"Pr": 0.034, "Cr": 0.036, "Te": 0.028, "O": 0.055}, "rms_displacement_by_axis_at_298_K_Å": {"Pr": {"c": 0.062, "perpendicular to c": 0.081}, "Cr": {"c": 0.071, "perpendicular to c": 0.058}, "Te": {"c": 0.063, "perpendicular to c": 0.055}, "O": {"c": 0.086, "perpendicular to c": 0.081}}}, "ground_state": {"method": "r²SCAN+U", "program": "our DFT code", "energy_above_hull_meV_per_atom": 0, "magnetic_order_without_4f_moments": "antiferromagnetic"}, "notes_on_the_results": {"notes": ["The optical frequencies at Γ are without the shift of the longitudinal modes, which takes none above the highest.", "The zone's boundary is listed only where a wave doubles the cell. The softest mode there has 57% of its kinetic energy on Pr, 19% on Te and 17% on O, and moves the atoms mostly perpendicular to c. Pr moves furthest.", "The forces are those of its calculated antiferromagnetic order at 0 K."]}, "run_times": {"this_property": ["Our DFT code, r²SCAN+U single point, 134 runs (spin-polarised): from 28 s (36 atoms, 32 k-points) to 2.2 min (72 atoms, 16 k-points) on 16 vCPUs, summing to 2.5 h.", "Our DFT code, PBEsol+U single point (36 atoms, 24 k-points, spin-polarised): 43 s on 4 vCPUs (AMD EPYC).", "Our DFT code, PBEsol+U single point (36 atoms, 90 k-points, spin-polarised): 45 s on 16 vCPUs (AMD EPYC).", "Our DFT code, PBEsol+U relaxation (36 atoms, 24 k-points, spin-polarised, 6 steps): 88 s on 16 vCPUs (AMD EPYC).", "Our DFT code, PBEsol+U single point with band energies, 3 runs (36 atoms, 90 k-points, spin-polarised): from 49 s (bands at 10 k-points) to 77 s (bands at 75 k-points) on 16 vCPUs (AMD EPYC), summing to 3.3 min.", "Our DFT code, PBEsol+U DFPT permittivity and Born charges with their ground state (36 atoms, 45 k-points, 96-point k-mesh for the field's response in a reduced basis, spin-polarised): 7.9 min on 32 vCPUs (AMD EPYC).", "phonopy, phonon spectrum and thermal properties from given force constants (18 atoms): 9 s on 4 vCPUs (AMD EPYC).", "phonopy, phonon density of states from given force constants (18 atoms): 5 s on 4 vCPUs (AMD EPYC).", "phonopy, phonon dispersion from given force constants (18 atoms): 2 s on 4 vCPUs (AMD EPYC).", "Together these used 45 vCPU-hours."]}}